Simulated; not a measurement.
{"material": "amorphous Al₀.₇Y₀.₃O₁.₅ on GaN", "family": "amorphous insulators on GaN and silicon carbide", "design": {"channel": "GaN", "host": "Al", "guest": "Y", "share": 0.3, "nitrogen": 0}, "what": "one periodic stack of amorphous Al₀.₇Y₀.₃O₁.₅ and GaN(0001), with two interfaces", "formula": "Al35Ga120Y15H18N120O84", "method": "Quenched from the melt with the learned potential PET-MAD, and partly relaxed in r²SCAN with the channel's inner planes held. The barriers use this stack's line-up, HSE06 edges for the channel, and dielectric-dependent PBE0 edges for the vibrating glass. The channel is two mirrored halves, whose backs are capped with hydrogen and face each other across a gap.", "check_against_measurements": {"summary": "Barriers for holes were compared with 18 photoemission values from three groups, mostly of simple oxides on GaN. A change of insulator within one group's values was 0.63 eV off, against 1.03 eV for predicting no change, but among the metal oxides alone it was hardly better than predicting no change. Barriers for electrons failed the same check (1.6 eV off, no better than no change), and oxynitrides, the interface's own dipole and the other properties are unchecked.", "properties": {"barrier for holes": {"bar": "missed, with an error in a change of 0.63 eV, where 0.5 was allowed and predicting no change gives 1.03", "least_change_taken_as_resolved": "0.65 eV"}}, "failed": {"barrier for electrons": "an error in a change of 1.63 eV, against a bar of 0.50 and 1.60 for predicting no change"}}, "known_limit": "Against 12 measured cases on GaN and SiC, ten of this method's conduction edges were within about 0.8 eV, as often high as low. MgO's was about 3 eV too low, and that of an oxide of Al and Ti 1.5 eV too high. So a change in the barrier for electrons between insulators was no better than predicting none.", "caveats": ["By our own rule, a cell is partly crystallised if its cations' strongest Bragg peak is over half a perfect crystal's. Glassy ones have 0.15 to 0.4 of it, and some lie between.", "The hybrid's gaps of these glasses can miss those of real films by about 2 eV either way. Silica's is 9.9 eV against a measured 8.9 (Afanas'ev and Stesmans, 2000), and MgO's barriers on GaN are 2.3 eV for holes and 0.1 for electrons, against a measured 1.2 and 2.8 (Supardan and colleagues, 2019)."], "against_photoemission": "This very pair wasn't compared. In the check's Al₂O₃ on GaN, the insulator's conduction edge over the channel's valence edge is 0.13 eV above the median of 3 series of measurements (whose values span 0.8 eV), and the barrier for holes is within 0.1 eV of the median of 2 series of measurements (whose values span 0.8 eV). This design may miss by another amount.", "quench_ps": 13.8, "partly_crystallised": false, "strongest_bragg_peak_of_the_cations": 0.188, "barriers_ev": {"electrons": 1.835, "holes": 1.593}, "r2scan_gap_at_one_k_point_ev": 2.311, "largest_force_left_ev_angstrom": 0.118, "structure_from_learned_potential": {"lattice_angstrom": [[9.567, 5.524, 0.0], [-9.567, 5.524, 0.0], [0.0, 0.0, 46.041]], "sites_fractional": [["Ga", 0.0085, 0.5115, 0.6123], ["Ga", 0.1769, 0.8409, 0.6086], ["Ga", 0.0069, 0.0072, 0.6078], ["Ga", 0.1755, 0.3385, 0.6101], ["Ga", 0.3405, 0.6751, 0.609], ["Ga", 0.3412, 0.1692, 0.6073], ["Ga", 0.5045, 0.4997, 0.609], ["Ga", 0.6816, 0.8404, 0.607], ["Ga", 0.507, 0.003, 0.6078], ["Ga", 0.6745, 0.3372, 0.6104], ["Ga", 0.8441, 0.6727, 0.6097], ["Ga", 0.8449, 0.1711, 0.6113], ["N", 0.1732, 0.6727, 0.5954], ["N", 0.3407, 0.0037, 0.5941], ["N", 0.1742, 0.1732, 0.5949], ["N", 0.3389, 0.5054, 0.5959], ["N", 0.5103, 0.8368, 0.5949], ["N", 0.5084, 0.3361, 0.5951], ["N", 0.6735, 0.6659, 0.5954], ["N", 0.8428, 0.0091, 0.5939], ["N", 0.6772, 0.1715, 0.5964], ["N", 0.8409, 0.5047, 0.5965], ["N", 0.0086, 0.8399, 0.5953], ["N", 0.0088, 0.3428, 0.5977], ["Ga", 0.1669, 0.6668, 0.5532], ["Ga", 0.3339, 0.0001, 0.5523], ["Ga", 0.1673, 0.1678, 0.5527], ["Ga", 0.3337, 0.5005, 0.5532], ["Ga", 0.501, 0.8335, 0.5527], ["Ga", 0.5017, 0.3339, 0.5529], ["Ga", 0.6675, 0.6659, 0.553], ["Ga", 0.8345, 0.0019, 0.5523], ["Ga", 0.6687, 0.1677, 0.5536], ["Ga", 0.8346, 0.5006, 0.5537], ["Ga", 0.0009, 0.834, 0.5529], ["Ga", 0.001, 0.3349, 0.5542], ["N", 0.0, 0.5, 0.5391], ["N", 0.1667, 0.8333, 0.5391], ["N", 0.0, 0.0, 0.5391], ["N", 0.1667, 0.3333, 0.5391], ["N", 0.3333, 0.6667, 0.5391], ["N", 0.3333, 0.1667, 0.5391], ["N", 0.5, 0.5, 0.5391], ["N", 0.6667, 0.8333, 0.5391], ["N", 0.5, 0.0, 0.5391], ["N", 0.6667, 0.3333, 0.5391], ["N", 0.8333, 0.6667, 0.5391], ["N", 0.8333, 0.1667, 0.5391], ["Ga", 0.0, 0.5, 0.4966], ["Ga", 0.1667, 0.8333, 0.4966], ["Ga", 0.0, 0.0, 0.4966], ["Ga", 0.1667, 0.3333, 0.4966], ["Ga", 0.3333, 0.6667, 0.4966], ["Ga", 0.3333, 0.1667, 0.4966], ["Ga", 0.5, 0.5, 0.4966], ["Ga", 0.6667, 0.8333, 0.4966], ["Ga", 0.5, 0.0, 0.4966], ["Ga", 0.6667, 0.3333, 0.4966], ["Ga", 0.8333, 0.6667, 0.4966], ["Ga", 0.8333, 0.1667, 0.4966], ["N", 0.1667, 0.6667, 0.4827], ["N", 0.3333, 1.0, 0.4827], ["N", 0.1667, 0.1667, 0.4827], ["N", 0.3333, 0.5, 0.4827], ["N", 0.5, 0.8333, 0.4827], ["N", 0.5, 0.3333, 0.4827], ["N", 0.6667, 0.6667, 0.4827], ["N", 0.8333, 1.0, 0.4827], ["N", 0.6667, 0.1667, 0.4827], ["N", 0.8333, 0.5, 0.4827], ["N", 0.0, 0.8333, 0.4827], ["N", 1.0, 0.3333, 0.4827], ["Ga", 0.1667, 0.6667, 0.4402], ["Ga", 0.3333, 1.0, 0.4402], ["Ga", 0.1667, 0.1667, 0.4402], ["Ga", 0.3333, 0.5, 0.4402], ["Ga", 0.5, 0.8333, 0.4402], ["Ga", 0.5, 0.3333, 0.4402], ["Ga", 0.6667, 0.6667, 0.4402], ["Ga", 0.8333, 1.0, 0.4402], ["Ga", 0.6667, 0.1667, 0.4402], ["Ga", 0.8333, 0.5, 0.4402], ["Ga", 0.0, 0.8333, 0.4402], ["Ga", 1.0, 0.3333, 0.4402], ["N", 0.0, 0.5, 0.4263], ["N", 0.1667, 0.8333, 0.4263], ["N", 0.0, 0.0, 0.4263], ["N", 0.1667, 0.3333, 0.4263], ["N", 0.3333, 0.6667, 0.4263], ["N", 0.3333, 0.1667, 0.4263], ["N", 0.5, 0.5, 0.4263], ["N", 0.6667, 0.8333, 0.4263], ["N", 0.5, 0.0, 0.4263], ["N", 0.6667, 0.3333, 0.4263], ["N", 0.8333, 0.6667, 0.4263], ["N", 0.8333, 0.1667, 0.4263], ["Ga", 0.0, 0.5, 0.3838], ["Ga", 0.1667, 0.8333, 0.3838], ["Ga", 0.0, 0.0, 0.3838], ["Ga", 0.1667, 0.3333, 0.3838], ["Ga", 0.3333, 0.6667, 0.3838], ["Ga", 0.3333, 0.1667, 0.3838], ["Ga", 0.5, 0.5, 0.3838], ["Ga", 0.6667, 0.8333, 0.3838], ["Ga", 0.5, 0.0, 0.3838], ["Ga", 0.6667, 0.3333, 0.3838], ["Ga", 0.8333, 0.6667, 0.3838], ["Ga", 0.8333, 0.1667, 0.3838], ["N", 0.1667, 0.6667, 0.3699], ["N", 0.3333, 1.0, 0.3699], ["N", 0.1667, 0.1667, 0.3699], ["N", 0.3333, 0.5, 0.3699], ["N", 0.5, 0.8333, 0.3699], ["N", 0.5, 0.3333, 0.3699], ["N", 0.6667, 0.6667, 0.3699], ["N", 0.8333, 1.0, 0.3699], ["N", 0.6667, 0.1667, 0.3699], ["N", 0.8333, 0.5, 0.3699], ["N", 0.0, 0.8333, 0.3699], ["N", 1.0, 0.3333, 0.3699], ["H", 0.3333, 1.0, 0.3477], ["H", 0.1667, 0.1667, 0.3477], ["H", 0.3333, 0.5, 0.3477], ["H", 0.5, 0.8333, 0.3477], ["H", 0.6667, 0.6667, 0.3477], ["H", 0.6667, 0.1667, 0.3477], ["H", 0.8333, 0.5, 0.3477], ["H", 0.0, 0.8333, 0.3477], ["H", 1.0, 0.3333, 0.3477], ["Ga", 0.9904, 0.4868, 0.002], ["Ga", 0.1589, 0.8236, 0.0003], ["Ga", 0.9963, 0.9923, 0.0045], ["Ga", 0.1631, 0.3238, 0.0005], ["Ga", 0.3228, 0.6545, 0.9988], ["Ga", 0.3374, 0.1616, 0.9985], ["Ga", 0.4957, 0.5042, 0.9988], ["Ga", 0.6578, 0.8253, 0.002], ["Ga", 0.4892, 0.9873, 0.0007], ["Ga", 0.6624, 0.3233, 0.9974], ["Ga", 0.8267, 0.6608, 0.9969], ["Ga", 0.8302, 0.1593, 0.0034], ["N", 0.159, 0.6562, 0.0137], ["N", 0.3249, 0.9915, 0.0142], ["N", 0.1693, 0.1604, 0.0138], ["N", 0.3263, 0.4934, 0.0143], ["N", 0.4878, 0.8205, 0.0141], ["N", 0.5013, 0.3354, 0.0118], ["N", 0.6642, 0.6626, 0.014], ["N", 0.8262, 0.9929, 0.0162], ["N", 0.6594, 0.1578, 0.0137], ["N", 0.8251, 0.4918, 0.0125], ["N", 0.9933, 0.8219, 0.0145], ["N", 0.9974, 0.3253, 0.0151], ["Ga", 0.1666, 0.6658, 0.0563], ["Ga", 0.3318, 0.9992, 0.0563], ["Ga", 0.1684, 0.1666, 0.0564], ["Ga", 0.3331, 0.4999, 0.0563], ["Ga", 0.4981, 0.8314, 0.0565], ["Ga", 0.5007, 0.3344, 0.0552], ["Ga", 0.667, 0.6658, 0.0561], ["Ga", 0.8321, 0.999, 0.0578], ["Ga", 0.6653, 0.1661, 0.0564], ["Ga", 0.8314, 0.4993, 0.0556], ["Ga", 0.9989, 0.8304, 0.0566], ["Ga", 0.0006, 0.3328, 0.0572], ["N", 0.0, 0.5, 0.0703], ["N", 0.1667, 0.8333, 0.0703], ["N", 0.0, 0.0, 0.0703], ["N", 0.1667, 0.3333, 0.0703], ["N", 0.3333, 0.6667, 0.0703], ["N", 0.3333, 0.1667, 0.0703], ["N", 0.5, 0.5, 0.0703], ["N", 0.6667, 0.8333, 0.0703], ["N", 0.5, 0.0, 0.0703], ["N", 0.6667, 0.3333, 0.0703], ["N", 0.8333, 0.6667, 0.0703], ["N", 0.8333, 0.1667, 0.0703], ["Ga", 0.0, 0.5, 0.1128], ["Ga", 0.1667, 0.8333, 0.1128], ["Ga", 0.0, 0.0, 0.1128], ["Ga", 0.1667, 0.3333, 0.1128], ["Ga", 0.3333, 0.6667, 0.1128], ["Ga", 0.3333, 0.1667, 0.1128], ["Ga", 0.5, 0.5, 0.1128], ["Ga", 0.6667, 0.8333, 0.1128], ["Ga", 0.5, 0.0, 0.1128], ["Ga", 0.6667, 0.3333, 0.1128], ["Ga", 0.8333, 0.6667, 0.1128], ["Ga", 0.8333, 0.1667, 0.1128], ["N", 0.1667, 0.6667, 0.1267], ["N", 0.3333, 1.0, 0.1267], ["N", 0.1667, 0.1667, 0.1267], ["N", 0.3333, 0.5, 0.1267], ["N", 0.5, 0.8333, 0.1267], ["N", 0.5, 0.3333, 0.1267], ["N", 0.6667, 0.6667, 0.1267], ["N", 0.8333, 1.0, 0.1267], ["N", 0.6667, 0.1667, 0.1267], ["N", 0.8333, 0.5, 0.1267], ["N", 0.0, 0.8333, 0.1267], ["N", 1.0, 0.3333, 0.1267], ["Ga", 0.1667, 0.6667, 0.1692], ["Ga", 0.3333, 1.0, 0.1692], ["Ga", 0.1667, 0.1667, 0.1692], ["Ga", 0.3333, 0.5, 0.1692], ["Ga", 0.5, 0.8333, 0.1692], ["Ga", 0.5, 0.3333, 0.1692], ["Ga", 0.6667, 0.6667, 0.1692], ["Ga", 0.8333, 1.0, 0.1692], ["Ga", 0.6667, 0.1667, 0.1692], ["Ga", 0.8333, 0.5, 0.1692], ["Ga", 0.0, 0.8333, 0.1692], ["Ga", 1.0, 0.3333, 0.1692], ["N", 0.0, 0.5, 0.1831], ["N", 0.1667, 0.8333, 0.1831], ["N", 0.0, 0.0, 0.1831], ["N", 0.1667, 0.3333, 0.1831], ["N", 0.3333, 0.6667, 0.1831], ["N", 0.3333, 0.1667, 0.1831], ["N", 0.5, 0.5, 0.1831], ["N", 0.6667, 0.8333, 0.1831], ["N", 0.5, 0.0, 0.1831], ["N", 0.6667, 0.3333, 0.1831], ["N", 0.8333, 0.6667, 0.1831], ["N", 0.8333, 0.1667, 0.1831], ["Ga", 0.0, 0.5, 0.2256], ["Ga", 0.1667, 0.8333, 0.2256], ["Ga", 0.0, 0.0, 0.2256], ["Ga", 0.1667, 0.3333, 0.2256], ["Ga", 0.3333, 0.6667, 0.2256], ["Ga", 0.3333, 0.1667, 0.2256], ["Ga", 0.5, 0.5, 0.2256], ["Ga", 0.6667, 0.8333, 0.2256], ["Ga", 0.5, 0.0, 0.2256], ["Ga", 0.6667, 0.3333, 0.2256], ["Ga", 0.8333, 0.6667, 0.2256], ["Ga", 0.8333, 0.1667, 0.2256], ["N", 0.1667, 0.6667, 0.2395], ["N", 0.3333, 1.0, 0.2395], ["N", 0.1667, 0.1667, 0.2395], ["N", 0.3333, 0.5, 0.2395], ["N", 0.5, 0.8333, 0.2395], ["N", 0.5, 0.3333, 0.2395], ["N", 0.6667, 0.6667, 0.2395], ["N", 0.8333, 1.0, 0.2395], ["N", 0.6667, 0.1667, 0.2395], ["N", 0.8333, 0.5, 0.2395], ["N", 0.0, 0.8333, 0.2395], ["N", 1.0, 0.3333, 0.2395], ["H", 0.3333, 1.0, 0.2617], ["H", 0.1667, 0.1667, 0.2617], ["H", 0.3333, 0.5, 0.2617], ["H", 0.5, 0.8333, 0.2617], ["H", 0.6667, 0.6667, 0.2617], ["H", 0.6667, 0.1667, 0.2617], ["H", 0.8333, 0.5, 0.2617], ["H", 0.0, 0.8333, 0.2617], ["H", 1.0, 0.3333, 0.2617], ["O", 0.598, 0.7403, 0.9018], ["O", 0.5323, 0.8801, 0.6913], ["O", 0.5161, 0.4401, 0.8009], ["O", 0.3667, 0.5484, 0.701], ["O", 0.6902, 0.8651, 0.7453], ["O", 0.7313, 0.1036, 0.7234], ["Y", 0.7041, 0.4813, 0.6849], ["O", 0.9793, 0.4627, 0.9605], ["O", 0.7393, 0.9972, 0.8692], ["O", 0.8836, 0.6991, 0.6503], ["Al", 0.722, 0.1265, 0.8873], ["O", 0.8511, 0.9599, 0.8023], ["O", 0.1098, 0.1679, 0.8754], ["O", 0.6871, 0.3373, 0.6505], ["Al", 0.0039, 0.5074, 0.7653], ["Y", 0.9506, 0.6653, 0.8725], ["Al", 0.5372, 0.561, 0.774], ["O", 0.6169, 0.9373, 0.8093], ["Al", 0.8197, 0.988, 0.9523], ["O", 0.461, 0.3599, 0.6976], ["O", 0.8074, 0.6543, 0.9574], ["O", 0.4642, 0.9689, 0.9615], ["Al", 0.1859, 0.5703, 0.8924], ["O", 0.0332, 0.5562, 0.652], ["O", 0.4012, 0.3823, 0.9222], ["Al", 0.3691, 0.8658, 0.6714], ["O", 0.1837, 0.1511, 0.6886], ["Al", 0.5291, 0.1256, 0.9402], ["O", 0.0902, 0.8784, 0.8875], ["O", 0.8688, 0.9826, 0.9167], ["O", 0.5015, 0.6996, 0.7836], ["O", 0.2825, 0.6363, 0.9563], ["Al", 0.4753, 0.6839, 0.8679], ["O", 0.0221, 0.2913, 0.6995], ["O", 0.2263, 0.7233, 0.6935], ["O", 0.6057, 0.0457, 0.9166], ["O", 0.012, 0.1688, 0.7568], ["Y", 0.1646, 0.3765, 0.7694], ["O", 0.3572, 0.1274, 0.79], ["O", 0.1235, 0.7788, 0.9608], ["O", 0.8576, 0.1614, 0.962], ["Al", 0.6904, 0.8441, 0.7842], ["Y", 0.5299, 0.6935, 0.6697], ["O", 0.3338, 0.1668, 0.6472], ["O", 0.6085, 0.5791, 0.737], ["Al", 0.1667, 0.599, 0.83], ["O", 0.0556, 0.8821, 0.6886], ["O", 0.3567, 0.0068, 0.6943], ["Al", 0.0419, 0.7103, 0.6712], ["Y", 0.5369, 0.1081, 0.812], ["Al", 0.879, 0.6863, 0.795], ["O", 0.6314, 0.7489, 0.8452], ["O", 0.17, 0.8135, 0.7439], ["O", 0.0756, 0.6192, 0.9096], ["O", 0.7359, 0.7285, 0.6924], ["Al", 0.4435, 0.7913, 0.8062], ["Y", 0.4869, 0.8229, 0.931], ["O", 0.8684, 0.2601, 0.9081], ["O", 0.9247, 0.8377, 0.7389], ["O", 0.9973, 0.0114, 0.648], ["O", 0.3679, 0.4317, 0.7562], ["Y", 0.6366, 0.5662, 0.924], ["Al", 0.4374, 0.4663, 0.7214], ["Al", 0.3795, 0.2701, 0.8096], ["Al", 0.8462, 0.3019, 0.9438], ["Al", 0.7464, 0.7539, 0.73], ["Al", 0.3397, 0.3096, 0.6674], ["O", 0.2022, 0.4393, 0.9103], ["O", 0.3536, 0.8913, 0.8074], ["Al", 0.2604, 0.7328, 0.7314], ["O", 0.8647, 0.1706, 0.6519], ["O", 0.483, 0.4803, 0.6492], ["O", 0.8245, 0.7261, 0.9007], ["O", 0.7188, 0.8334, 0.6455], ["O", 0.3578, 0.712, 0.8906], ["Al", 0.0213, 0.1651, 0.6708], ["O", 0.9208, 0.03, 0.7017], ["O", 0.405, 0.1728, 0.9609], ["O", 0.1557, 0.5553, 0.7424], ["O", 0.9593, 0.9756, 0.9661], ["O", 0.3515, 0.6977, 0.6491], ["Al", 0.7248, 0.2489, 0.7417], ["Al", 0.0794, 0.0001, 0.865], ["Al", 0.3177, 0.4639, 0.9414], ["O", 0.8965, 0.9057, 0.8571], ["O", 0.7264, 0.696, 0.7847], ["O", 0.126, 0.7249, 0.8402], ["Al", 0.0595, 0.0051, 0.7156], ["O", 0.1805, 0.0197, 0.8341], ["Y", 0.1615, 0.5008, 0.6817], ["O", 0.4713, 0.2682, 0.8421], ["O", 0.1772, 0.0647, 0.7446], ["O", 0.1831, 0.3267, 0.6519], ["O", 0.3507, 0.6647, 0.8329], ["Al", 0.9186, 0.163, 0.7255], ["O", 0.4812, 0.5626, 0.9612], ["O", 0.4271, 0.8652, 0.7445], ["O", 0.0945, 0.506, 0.7976], ["O", 0.6894, 0.3084, 0.7097], ["O", 0.934, 0.6164, 0.7034], ["O", 0.18, 0.3279, 0.9611], ["Y", 0.0584, 0.2061, 0.9198], ["Y", 0.011, 0.8623, 0.9323], ["Al", 0.1153, 0.6265, 0.9469], ["O", 0.1122, 0.4819, 0.8593], ["Al", 0.5882, 0.9238, 0.7271], ["O", 0.4993, 0.9997, 0.6472], ["Al", 0.3455, 0.2074, 0.928], ["O", 0.1693, 0.0926, 0.9273], ["O", 0.8956, 0.3357, 0.7547], ["Al", 0.1887, 0.8768, 0.8188], ["Y", 0.2225, 0.3612, 0.8547], ["O", 0.6572, 0.8588, 0.9626], ["O", 0.9142, 0.6005, 0.765], ["Y", 0.3571, 0.0397, 0.7443], ["O", 0.8376, 0.6082, 0.8295], ["Al", 0.7775, 0.8578, 0.8885], ["Al", 0.9932, 0.7247, 0.7346], ["Y", 0.6203, 0.5348, 0.8419], ["Al", 0.8678, 0.8469, 0.6658], ["O", 0.4692, 0.1823, 0.9078], ["Al", 0.2287, 0.0206, 0.6717], ["O", 0.6684, 0.4504, 0.8832], ["O", 0.6838, 0.2809, 0.9564], ["Y", 0.6741, 0.1542, 0.6738], ["O", 0.4305, 0.5066, 0.865], ["O", 0.5914, 0.1631, 0.7667], ["O", 0.6439, 0.1827, 0.8605], ["O", 0.1979, 0.858, 0.6496], ["Al", 0.7655, 0.9282, 0.8366], ["O", 0.0461, 0.835, 0.7952], ["Al", 0.5593, 0.2696, 0.8751], ["Y", 0.0756, 0.0439, 0.7872], ["O", 0.2198, 0.28, 0.8091]]}, "structure_after_r2scan": {"lattice_angstrom": [[9.567, 5.524, 0.0], [-9.567, 5.524, 0.0], [0.0, 0.0, 46.041]], "sites_fractional": [["Ga", 0.008, 0.5133, 0.6122], ["Ga", 0.1763, 0.8424, 0.6088], ["Ga", 0.0058, 0.008, 0.6079], ["Ga", 0.1743, 0.3399, 0.6102], ["Ga", 0.3401, 0.6768, 0.6093], ["Ga", 0.3402, 0.1705, 0.6077], ["Ga", 0.5038, 0.5014, 0.6094], ["Ga", 0.6804, 0.8417, 0.6074], ["Ga", 0.5063, 0.0047, 0.6082], ["Ga", 0.6738, 0.3389, 0.6106], ["Ga", 0.8432, 0.6745, 0.6099], ["Ga", 0.8436, 0.1721, 0.6111], ["N", 0.173, 0.6746, 0.5954], ["N", 0.3402, 0.0054, 0.5943], ["N", 0.1734, 0.1745, 0.595], ["N", 0.3382, 0.5069, 0.5961], ["N", 0.5099, 0.8388, 0.595], ["N", 0.5074, 0.3374, 0.5953], ["N", 0.6729, 0.6676, 0.5956], ["N", 0.8418, 0.0096, 0.5939], ["N", 0.6763, 0.173, 0.5964], ["N", 0.8404, 0.5066, 0.5965], ["N", 0.0081, 0.8411, 0.5953], ["N", 0.0081, 0.3442, 0.5976], ["Ga", 0.167, 0.6671, 0.5533], ["Ga", 0.3339, 0.0003, 0.5525], ["Ga", 0.1673, 0.1679, 0.5529], ["Ga", 0.3336, 0.5008, 0.5535], ["Ga", 0.5011, 0.8338, 0.5529], ["Ga", 0.5016, 0.3341, 0.5531], ["Ga", 0.6675, 0.6661, 0.5532], ["Ga", 0.8343, 0.0018, 0.5524], ["Ga", 0.6686, 0.1678, 0.5537], ["Ga", 0.8345, 0.5008, 0.5538], ["Ga", 0.001, 0.8342, 0.553], ["Ga", 0.0011, 0.3352, 0.5543], ["N", 0.0, 0.5, 0.5391], ["N", 0.1667, 0.8333, 0.5391], ["N", 0.0, 0.0, 0.5391], ["N", 0.1667, 0.3333, 0.5391], ["N", 0.3333, 0.6667, 0.5391], ["N", 0.3333, 0.1667, 0.5391], ["N", 0.5, 0.5, 0.5391], ["N", 0.6667, 0.8333, 0.5391], ["N", 0.5, 0.0, 0.5391], ["N", 0.6667, 0.3333, 0.5391], ["N", 0.8333, 0.6667, 0.5391], ["N", 0.8333, 0.1667, 0.5391], ["Ga", 0.0, 0.5, 0.4966], ["Ga", 0.1667, 0.8333, 0.4966], ["Ga", 0.0, 0.0, 0.4966], ["Ga", 0.1667, 0.3333, 0.4966], ["Ga", 0.3333, 0.6667, 0.4966], ["Ga", 0.3333, 0.1667, 0.4966], ["Ga", 0.5, 0.5, 0.4966], ["Ga", 0.6667, 0.8333, 0.4966], ["Ga", 0.5, 0.0, 0.4966], ["Ga", 0.6667, 0.3333, 0.4966], ["Ga", 0.8333, 0.6667, 0.4966], ["Ga", 0.8333, 0.1667, 0.4966], ["N", 0.1667, 0.6667, 0.4827], ["N", 0.3333, 1.0, 0.4827], ["N", 0.1667, 0.1667, 0.4827], ["N", 0.3333, 0.5, 0.4827], ["N", 0.5, 0.8333, 0.4827], ["N", 0.5, 0.3333, 0.4827], ["N", 0.6667, 0.6667, 0.4827], ["N", 0.8333, 1.0, 0.4827], ["N", 0.6667, 0.1667, 0.4827], ["N", 0.8333, 0.5, 0.4827], ["N", 0.0, 0.8333, 0.4827], ["N", 1.0, 0.3333, 0.4827], ["Ga", 0.1667, 0.6667, 0.4402], ["Ga", 0.3333, 1.0, 0.4402], ["Ga", 0.1667, 0.1667, 0.4402], ["Ga", 0.3333, 0.5, 0.4402], ["Ga", 0.5, 0.8333, 0.4402], ["Ga", 0.5, 0.3333, 0.4402], ["Ga", 0.6667, 0.6667, 0.4402], ["Ga", 0.8333, 1.0, 0.4402], ["Ga", 0.6667, 0.1667, 0.4402], ["Ga", 0.8333, 0.5, 0.4402], ["Ga", 0.0, 0.8333, 0.4402], ["Ga", 1.0, 0.3333, 0.4402], ["N", 0.0, 0.5, 0.4263], ["N", 0.1667, 0.8333, 0.4263], ["N", 0.0, 0.0, 0.4263], ["N", 0.1667, 0.3333, 0.4263], ["N", 0.3333, 0.6667, 0.4263], ["N", 0.3333, 0.1667, 0.4263], ["N", 0.5, 0.5, 0.4263], ["N", 0.6667, 0.8333, 0.4263], ["N", 0.5, 0.0, 0.4263], ["N", 0.6667, 0.3333, 0.4263], ["N", 0.8333, 0.6667, 0.4263], ["N", 0.8333, 0.1667, 0.4263], ["Ga", 0.0, 0.5, 0.3838], ["Ga", 0.1667, 0.8333, 0.3838], ["Ga", 0.0, 0.0, 0.3838], ["Ga", 0.1667, 0.3333, 0.3838], ["Ga", 0.3333, 0.6667, 0.3838], ["Ga", 0.3333, 0.1667, 0.3838], ["Ga", 0.5, 0.5, 0.3838], ["Ga", 0.6667, 0.8333, 0.3838], ["Ga", 0.5, 0.0, 0.3838], ["Ga", 0.6667, 0.3333, 0.3838], ["Ga", 0.8333, 0.6667, 0.3838], ["Ga", 0.8333, 0.1667, 0.3838], ["N", 0.1667, 0.6667, 0.3699], ["N", 0.3333, 1.0, 0.3699], ["N", 0.1667, 0.1667, 0.3699], ["N", 0.3333, 0.5, 0.3699], ["N", 0.5, 0.8333, 0.3699], ["N", 0.5, 0.3333, 0.3699], ["N", 0.6667, 0.6667, 0.3699], ["N", 0.8333, 1.0, 0.3699], ["N", 0.6667, 0.1667, 0.3699], ["N", 0.8333, 0.5, 0.3699], ["N", 0.0, 0.8333, 0.3699], ["N", 1.0, 0.3333, 0.3699], ["H", 0.3333, 1.0, 0.3477], ["H", 0.1667, 0.1667, 0.3477], ["H", 0.3333, 0.5, 0.3477], ["H", 0.5, 0.8333, 0.3477], ["H", 0.6667, 0.6667, 0.3477], ["H", 0.6667, 0.1667, 0.3477], ["H", 0.8333, 0.5, 0.3477], ["H", 0.0, 0.8333, 0.3477], ["H", 1.0, 0.3333, 0.3477], ["Ga", 0.989, 0.4882, 0.0018], ["Ga", 0.1572, 0.8255, 0.9997], ["Ga", 0.9939, 0.9936, 0.0037], ["Ga", 0.1622, 0.3253, 0.0005], ["Ga", 0.3211, 0.6557, 0.9985], ["Ga", 0.3358, 0.1631, 0.9987], ["Ga", 0.4939, 0.5052, 0.9986], ["Ga", 0.6558, 0.8269, 0.0016], ["Ga", 0.4879, 0.9891, 0.0005], ["Ga", 0.6613, 0.3254, 0.9976], ["Ga", 0.8244, 0.662, 0.9962], ["Ga", 0.8289, 0.1609, 0.0029], ["N", 0.1577, 0.6579, 0.0135], ["N", 0.3235, 0.9929, 0.0141], ["N", 0.1672, 0.161, 0.0136], ["N", 0.3251, 0.4951, 0.0143], ["N", 0.4861, 0.8221, 0.0139], ["N", 0.5001, 0.3367, 0.0119], ["N", 0.6625, 0.6643, 0.0137], ["N", 0.8244, 0.9944, 0.0159], ["N", 0.6586, 0.1595, 0.0136], ["N", 0.8243, 0.4937, 0.0125], ["N", 0.9915, 0.8236, 0.0141], ["N", 0.9961, 0.3266, 0.0149], ["Ga", 0.1664, 0.666, 0.0561], ["Ga", 0.3315, 0.9992, 0.0562], ["Ga", 0.168, 0.1666, 0.0562], ["Ga", 0.3329, 0.5002, 0.0562], ["Ga", 0.4978, 0.8316, 0.0563], ["Ga", 0.5007, 0.3347, 0.0552], ["Ga", 0.6668, 0.6661, 0.0559], ["Ga", 0.8318, 0.9992, 0.0575], ["Ga", 0.6652, 0.1662, 0.0562], ["Ga", 0.8312, 0.4996, 0.0555], ["Ga", 0.9986, 0.8307, 0.0562], ["Ga", 0.0004, 0.3329, 0.057], ["N", 0.0, 0.5, 0.0703], ["N", 0.1667, 0.8333, 0.0703], ["N", 0.0, 0.0, 0.0703], ["N", 0.1667, 0.3333, 0.0703], ["N", 0.3333, 0.6667, 0.0703], ["N", 0.3333, 0.1667, 0.0703], ["N", 0.5, 0.5, 0.0703], ["N", 0.6667, 0.8333, 0.0703], ["N", 0.5, 0.0, 0.0703], ["N", 0.6667, 0.3333, 0.0703], ["N", 0.8333, 0.6667, 0.0703], ["N", 0.8333, 0.1667, 0.0703], ["Ga", 0.0, 0.5, 0.1128], ["Ga", 0.1667, 0.8333, 0.1128], ["Ga", 0.0, 0.0, 0.1128], ["Ga", 0.1667, 0.3333, 0.1128], ["Ga", 0.3333, 0.6667, 0.1128], ["Ga", 0.3333, 0.1667, 0.1128], ["Ga", 0.5, 0.5, 0.1128], ["Ga", 0.6667, 0.8333, 0.1128], ["Ga", 0.5, 0.0, 0.1128], ["Ga", 0.6667, 0.3333, 0.1128], ["Ga", 0.8333, 0.6667, 0.1128], ["Ga", 0.8333, 0.1667, 0.1128], ["N", 0.1667, 0.6667, 0.1267], ["N", 0.3333, 1.0, 0.1267], ["N", 0.1667, 0.1667, 0.1267], ["N", 0.3333, 0.5, 0.1267], ["N", 0.5, 0.8333, 0.1267], ["N", 0.5, 0.3333, 0.1267], ["N", 0.6667, 0.6667, 0.1267], ["N", 0.8333, 1.0, 0.1267], ["N", 0.6667, 0.1667, 0.1267], ["N", 0.8333, 0.5, 0.1267], ["N", 0.0, 0.8333, 0.1267], ["N", 1.0, 0.3333, 0.1267], ["Ga", 0.1667, 0.6667, 0.1692], ["Ga", 0.3333, 1.0, 0.1692], ["Ga", 0.1667, 0.1667, 0.1692], ["Ga", 0.3333, 0.5, 0.1692], ["Ga", 0.5, 0.8333, 0.1692], ["Ga", 0.5, 0.3333, 0.1692], ["Ga", 0.6667, 0.6667, 0.1692], ["Ga", 0.8333, 1.0, 0.1692], ["Ga", 0.6667, 0.1667, 0.1692], ["Ga", 0.8333, 0.5, 0.1692], ["Ga", 0.0, 0.8333, 0.1692], ["Ga", 1.0, 0.3333, 0.1692], ["N", 0.0, 0.5, 0.1831], ["N", 0.1667, 0.8333, 0.1831], ["N", 0.0, 0.0, 0.1831], ["N", 0.1667, 0.3333, 0.1831], ["N", 0.3333, 0.6667, 0.1831], ["N", 0.3333, 0.1667, 0.1831], ["N", 0.5, 0.5, 0.1831], ["N", 0.6667, 0.8333, 0.1831], ["N", 0.5, 0.0, 0.1831], ["N", 0.6667, 0.3333, 0.1831], ["N", 0.8333, 0.6667, 0.1831], ["N", 0.8333, 0.1667, 0.1831], ["Ga", 0.0, 0.5, 0.2256], ["Ga", 0.1667, 0.8333, 0.2256], ["Ga", 0.0, 0.0, 0.2256], ["Ga", 0.1667, 0.3333, 0.2256], ["Ga", 0.3333, 0.6667, 0.2256], ["Ga", 0.3333, 0.1667, 0.2256], ["Ga", 0.5, 0.5, 0.2256], ["Ga", 0.6667, 0.8333, 0.2256], ["Ga", 0.5, 0.0, 0.2256], ["Ga", 0.6667, 0.3333, 0.2256], ["Ga", 0.8333, 0.6667, 0.2256], ["Ga", 0.8333, 0.1667, 0.2256], ["N", 0.1667, 0.6667, 0.2395], ["N", 0.3333, 1.0, 0.2395], ["N", 0.1667, 0.1667, 0.2395], ["N", 0.3333, 0.5, 0.2395], ["N", 0.5, 0.8333, 0.2395], ["N", 0.5, 0.3333, 0.2395], ["N", 0.6667, 0.6667, 0.2395], ["N", 0.8333, 1.0, 0.2395], ["N", 0.6667, 0.1667, 0.2395], ["N", 0.8333, 0.5, 0.2395], ["N", 0.0, 0.8333, 0.2395], ["N", 1.0, 0.3333, 0.2395], ["H", 0.3333, 1.0, 0.2617], ["H", 0.1667, 0.1667, 0.2617], ["H", 0.3333, 0.5, 0.2617], ["H", 0.5, 0.8333, 0.2617], ["H", 0.6667, 0.6667, 0.2617], ["H", 0.6667, 0.1667, 0.2617], ["H", 0.8333, 0.5, 0.2617], ["H", 0.0, 0.8333, 0.2617], ["H", 1.0, 0.3333, 0.2617], ["O", 0.5915, 0.7467, 0.9017], ["O", 0.5294, 0.8828, 0.6916], ["O", 0.5111, 0.4479, 0.8015], ["O", 0.359, 0.546, 0.7007], ["O", 0.6879, 0.8707, 0.7452], ["O", 0.7284, 0.1073, 0.7233], ["Y", 0.7001, 0.4827, 0.6853], ["O", 0.9755, 0.4641, 0.9604], ["O", 0.7357, 0.0071, 0.8687], ["O", 0.8815, 0.7032, 0.6503], ["Al", 0.7163, 0.1337, 0.8869], ["O", 0.8469, 0.9675, 0.802], ["O", 0.108, 0.1703, 0.876], ["O", 0.6847, 0.3397, 0.6505], ["Al", 0.0009, 0.514, 0.7659], ["Y", 0.9436, 0.6637, 0.8723], ["Al", 0.5312, 0.5675, 0.7744], ["O", 0.6121, 0.9437, 0.8093], ["Al", 0.8131, 0.9894, 0.9516], ["O", 0.4569, 0.3628, 0.6982], ["O", 0.8028, 0.6553, 0.9567], ["O", 0.4594, 0.9727, 0.9614], ["Al", 0.1801, 0.5708, 0.8924], ["O", 0.0318, 0.5601, 0.6517], ["O", 0.3922, 0.3823, 0.9214], ["Al", 0.3674, 0.8696, 0.6717], ["O", 0.1798, 0.1536, 0.6888], ["Al", 0.524, 0.1295, 0.9402], ["O", 0.0814, 0.8774, 0.8872], ["O", 0.8622, 0.9841, 0.916], ["O", 0.4976, 0.7068, 0.7837], ["O", 0.2789, 0.6375, 0.9562], ["Al", 0.4699, 0.6911, 0.8678], ["O", 0.0151, 0.2896, 0.6993], ["O", 0.2237, 0.7267, 0.6935], ["O", 0.6007, 0.0509, 0.9164], ["O", 0.0058, 0.1677, 0.7559], ["Y", 0.1539, 0.3768, 0.7693], ["O", 0.3574, 0.1369, 0.7899], ["O", 0.1181, 0.7795, 0.9604], ["O", 0.852, 0.1631, 0.9614], ["Al", 0.6864, 0.85, 0.7842], ["Y", 0.5264, 0.6958, 0.6706], ["O", 0.3306, 0.1702, 0.6476], ["O", 0.6011, 0.5834, 0.7374], ["Al", 0.1659, 0.6046, 0.8302], ["O", 0.0542, 0.885, 0.6887], ["O", 0.3543, 0.0095, 0.6947], ["Al", 0.0396, 0.7139, 0.6713], ["Y", 0.5333, 0.1142, 0.8118], ["Al", 0.8725, 0.6894, 0.7952], ["O", 0.63, 0.7579, 0.8461], ["O", 0.165, 0.8143, 0.744], ["O", 0.0692, 0.6188, 0.9096], ["O", 0.7327, 0.7296, 0.6928], ["Al", 0.4389, 0.7986, 0.8058], ["Y", 0.4812, 0.8281, 0.9305], ["O", 0.8625, 0.2664, 0.9076], ["O", 0.9205, 0.8403, 0.7388], ["O", 0.9947, 0.0129, 0.6478], ["O", 0.361, 0.4375, 0.7569], ["Y", 0.6301, 0.5689, 0.9232], ["Al", 0.4307, 0.4676, 0.7221], ["Al", 0.3751, 0.2775, 0.8096], ["Al", 0.8413, 0.3045, 0.9435], ["Al", 0.7416, 0.7565, 0.7304], ["Al", 0.3361, 0.3128, 0.668], ["O", 0.1949, 0.4402, 0.9105], ["O", 0.347, 0.8968, 0.8065], ["Al", 0.2561, 0.7351, 0.7315], ["O", 0.8621, 0.1717, 0.6515], ["O", 0.481, 0.4827, 0.6495], ["O", 0.8147, 0.7273, 0.8991], ["O", 0.7147, 0.8352, 0.646], ["O", 0.3503, 0.7149, 0.8908], ["Al", 0.0185, 0.1665, 0.6704], ["O", 0.9156, 0.0273, 0.7007], ["O", 0.4002, 0.1766, 0.9609], ["O", 0.149, 0.5572, 0.742], ["O", 0.9525, 0.9768, 0.9655], ["O", 0.3513, 0.7027, 0.6492], ["Al", 0.7241, 0.2528, 0.7421], ["Al", 0.0746, 0.0023, 0.8649], ["Al", 0.312, 0.4653, 0.9413], ["O", 0.8932, 0.915, 0.8567], ["O", 0.7223, 0.7022, 0.7846], ["O", 0.1204, 0.727, 0.8405], ["Al", 0.0559, 0.0064, 0.7158], ["O", 0.1758, 0.0222, 0.8341], ["Y", 0.1535, 0.5014, 0.6824], ["O", 0.4601, 0.2749, 0.8429], ["O", 0.1735, 0.0657, 0.7447], ["O", 0.1793, 0.3283, 0.6519], ["O", 0.3504, 0.6766, 0.8333], ["Al", 0.9122, 0.1578, 0.7246], ["O", 0.4767, 0.5607, 0.961], ["O", 0.4226, 0.8668, 0.7445], ["O", 0.095, 0.5143, 0.7977], ["O", 0.6901, 0.3128, 0.7098], ["O", 0.9319, 0.6196, 0.7033], ["O", 0.1763, 0.3284, 0.9612], ["Y", 0.0537, 0.2059, 0.92], ["Y", 0.0014, 0.8602, 0.9317], ["Al", 0.1114, 0.6277, 0.9467], ["O", 0.1112, 0.485, 0.859], ["Al", 0.5841, 0.9279, 0.7274], ["O", 0.4979, 0.0042, 0.6475], ["Al", 0.338, 0.2085, 0.9281], ["O", 0.1626, 0.091, 0.9275], ["O", 0.8917, 0.3411, 0.7565], ["Al", 0.182, 0.8785, 0.8191], ["Y", 0.2194, 0.3619, 0.8549], ["O", 0.6513, 0.8605, 0.9622], ["O", 0.9086, 0.6046, 0.7651], ["Y", 0.353, 0.0407, 0.7453], ["O", 0.83, 0.6091, 0.8294], ["Al", 0.7697, 0.861, 0.8874], ["Al", 0.989, 0.7275, 0.7346], ["Y", 0.6144, 0.5406, 0.8426], ["Al", 0.8645, 0.8503, 0.6664], ["O", 0.4617, 0.1836, 0.9078], ["Al", 0.2274, 0.0241, 0.6723], ["O", 0.6596, 0.4521, 0.8835], ["O", 0.6796, 0.2841, 0.9565], ["Y", 0.6732, 0.1586, 0.6741], ["O", 0.4252, 0.5143, 0.865], ["O", 0.588, 0.1641, 0.7663], ["O", 0.6368, 0.1896, 0.8604], ["O", 0.1965, 0.8616, 0.6497], ["Al", 0.7619, 0.9377, 0.8363], ["O", 0.0395, 0.8375, 0.7955], ["Al", 0.5493, 0.2726, 0.8752], ["Y", 0.0712, 0.0472, 0.7872], ["O", 0.2134, 0.2828, 0.809]]}, "definitions": "The barrier for holes is the channel's valence edge less the insulator's, and that for electrons is the insulator's conduction edge less the channel's. By our own rule, the glass's valence edge passes over one filled level for every 20 anions, which in oxides usually puts it 0.2 to 0.7 eV under the highest, and with nitrogen can put it further. Its conduction edge passes over up to as many empty levels that are spread over fewer than ten atoms.", "run_times": ["r²SCAN and HSE06 on the channel's crystal (4 atoms): 11 s on 16 vCPUs (Intel Xeon).", "melt, quench and vibrations of the glass with PET-MAD, 6 runs (115 atoms): 1,015 to 2,264 s each on 4 vCPUs (AMD EPYC, Intel Xeon).", "r²SCAN relaxation of the glass in the DFT code, 6 runs (115 atoms): 102 to 998 s each on 16 vCPUs (AMD EPYC, Intel Xeon).", "levels of the glass in the DFT code, once with HSE06 and twice with dielectric-dependent PBE0, 6 runs (115 atoms): 194 to 282 s each on 16 vCPUs (AMD EPYC, Intel Xeon).", "melt and quench of the insulator on the channel with PET-MAD, 10 runs (302 atoms): 1,193 to 2,043 s each on 16 vCPUs (AMD EPYC).", "r²SCAN relaxation of the stack in the DFT code, 10 runs (392 atoms): 319 to 809 s each on 16 vCPUs (AMD EPYC, Intel Xeon)."]}